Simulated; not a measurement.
{"formula": "FePO4", "space_group": "I-4", "property": "band gap", "method": {"name": "HSE06, without phonons or spin–orbit coupling", "program": "dft", "known_error": "In our tests on 44 magnetic insulators of 3d metals, HSE06 missed the measured gap, mostly an edge of absorption, by 0.7 eV on average, and was usually too wide."}, "notes": ["Whether the gap is direct is judged in the zone of the magnetic cell, which is twice as large as the crystal's primitive cell and folds its bands.", "Excitations within a partly filled d shell can absorb light far below this gap.", "The remaining notes are on the crystal's structure and ground state.", "r²SCAN+U can choose the wrong magnetic order, or give one to a crystal that really has none."], "caution": "The crystal's structure or ground state is in some doubt; see the notes after the results.", "structure": {"cell": {"a": 5.107, "c": 7.636}, "sites": [["Fe", "2a", 0, 0, 0], ["P", "2c", 0, 0.5, 0.25], ["O", "8g", 0.1151, 0.281, 0.1361]], "relaxed_in": "r²SCAN+U (U = 2.5 eV on Fe)", "starting_structure": "a calculated one from the Alexandria database"}, "values": {"band_gap_eV": 4.48, "gap_type": "indirect", "least_direct_gap_eV": 4.52, "sizes_of_the_largest_moments_within_atomic_spheres_μB": {"Fe": 3.9, "O": 0.11}}, "measured": ["Measured on FePO4 (Pnma): ordered moment 4.15 μB (for Fe, at 2 K, by neutron diffraction, on a powder)."], "ground_state": {"method": "r²SCAN+U", "program": "dft", "energy_above_hull_meV_per_atom": 28, "band_gap_eV": 3.3, "magnetic_order": "antiferromagnetic"}, "notes_on_the_results": {"notes": ["The remaining notes are on the crystal's structure and ground state.", "The crystal lies 28 meV per atom above another structure of this formula, one from the Materials Project in space group P-1.", "Another structure of this formula, a measured one (COD 1518115) in space group P3_121, lies 11 meV per atom below the crystal."]}, "run_times": {"this_property": ["HSE06 single point with band energies (12 atoms, 32 k-points, bands at 1 k-point, spin-polarised): 29 s on 16 vCPUs (Intel Xeon)."]}}